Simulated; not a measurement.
{"formula": "YBi2IrO8", "space_group": "Cmmm", "property": "Mössbauer parameters", "of": {"nucleus": "193Ir"}, "method": {"name": "r²SCAN", "program": "dft", "known_error": "These runs use the DFT code's usual PAW data, as the ground state did."}, "notes": ["The hyperfine field rests on the calculated magnetic order, leaves out its orbital and dipolar parts, which can be as large, and isn't given as a value. It has hardly been tested at this nucleus, and may be several times off.", "Spin–orbit coupling is left out, which can move the gradients at and beside Bi and Ir. In our tests it moved some heavy elements' by next to nothing, and Bi's in Bi₂Se₃ by over half.", "The gradients are those of the magnetic state, whose order, uneven filling of the orbitals or slight distortion can give a site a gradient or an asymmetry that the structure's symmetry forbids.", "The gradient at Ir depends on how its open d shell is filled, which spin–orbit coupling, left out here, can change. In our tests on four salts of Fe with nearly degenerate d orbitals, the splittings were mostly 1.6 to 3 times too large.", "The remaining notes are on the crystal's structure and ground state.", "Without a U, r²SCAN can turn an insulating oxide or halide with moments into a metal.", "The magnetic orders were compared without spin–orbit coupling, which is strong on Ir, and can change which is lowest.", "r²SCAN can give a metal moments that are too large, or that the real one lacks, and can choose the wrong order."], "values": {"sites": {"Ir": {"isomer_shift_mm_per_s": 0.05, "quadrupole_splitting_mm_per_s": 1.0, "Vzz_1e21_V_per_m2": 6.47, "asymmetry": 0.13, "Vzz_axis": "along a", "contact_hyperfine_field_T": null}}}, "structure": {"cell": {"a": 7.023, "b": 7.095, "c": 6.79}, "sites": [["Y", "2a", 0, 0, 0], ["Bi", "4l", 0, 0.5, 0.2549], ["Ir", "2d", 0, 0, 0.5], ["O", "4i", 0, 0.3151, 0], ["O", "4j", 0, 0.2676, 0.5], ["O", "8o", 0.1832, 0, 0.2772]], "relaxed_in": "r²SCAN", "starting_structure": "a calculated one from the Alexandria database"}, "ground_state": {"method": "r²SCAN", "program": "dft", "energy_above_hull_meV_per_atom": 100, "magnetic_order": "antiferromagnetic"}, "notes_on_the_results": {"notes": ["The parameters are for atoms at rest. Velocities are for the γ ray of 73 keV. The splitting has the sign of eQVzz, for the ground level's tabulated quadrupole moment Q of +751 mb (Stone, IAEA, INDC(NDS)-0833, 2021).", "At Ir the calculation gives a contact hyperfine field of size 51.5 T.", "By Löwdin's projections in the DFT code, Ir's d orbitals hold 6.67 electrons, and dxy + dx²−y² − (dxz + dyz)/2 − dz² is −0.16, with z along the axis of Vzz. These counts move charge from anions to cations, so they compare only between sites with like neighbours, and to about 0.03 electron. A positive imbalance makes Vzz more positive, but uneven p orbitals, which aren't counted, often outweigh it.", "The isomer shift is against Ir metal, from the density at the nucleus by a straight line that is fitted to the measured shifts of 7 sites. So few sites make the known error itself unsure, and five of them are complex ions, which we calculated in salts of our own choice.", "The remaining notes are on the crystal's structure and ground state.", "The crystal's relaxation began in space group P2/m with 12 atoms in the primitive cell, and ended within 0.03 Å of the higher symmetry of space group Cmmm.", "Spin–orbit coupling takes the ground state's density of states at the Fermi level from 0.21 to 0.26 per eV per atom."]}, "run_times": {"this_property": ["r²SCAN single point with electric field gradients (24 atoms, 600 k-points, spin-polarised): 1.9 min on 16 vCPUs (Intel Xeon).", "r²SCAN single point with electric field gradients on a coarser k-mesh as a check (24 atoms, 245 k-points, spin-polarised): 3.2 min on 16 vCPUs (Intel Xeon).", "r²SCAN single point (24 atoms, 245 k-points, spin-polarised): 68 s on 16 vCPUs (AMD EPYC).", "Together these used 1.7 vCPU-hours."]}}